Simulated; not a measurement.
{"formula": "Ca2(Se2O5)(SeO3)", "space_group": "P-1", "property": "point defect", "of": {"defect": "O vacancy", "site": ["O", "2i", 0.2486, 0.0731, 0.9628]}, "method": {"name": "HSE06 supercell at one k-point, with the atoms held where r²SCAN left them after a search in PBEsol, and corrected for its size", "program": "VASP 6.6.1, with our DFT code for the band gap and the permittivities, and pydefect 0.10.1 for the correction", "known_error": "Seven anion vacancies' levels were 0.5 eV from measured ones on average."}, "notes": ["Charges from +2 to 0 were calculated, in a supercell of 78 atoms whose images lie 10.5 Å apart. There, at one mean-value k-point, away from Γ, VASP relaxed seven defect structures with PBEsol, and then, with r²SCAN, the best at each charge that the defect held. A relaxation stops, often at its first step in the second functional, once it is predicted to gain under 4 meV more in the first or 8 meV in the second, and that gain is counted. One that runs out of steps may have up to 50 meV left. The size correction (after Kumagai and Oba) uses a static permittivity of 6.0 to 11.7 by axis. Of three sites it is on the one that is lowest at a charge of +2, by 0.05 and 1.51 eV in PBEsol. Its other charges were started only there, and on another site its levels may differ. Of the eight sites that O has, only three were calculated.", "The remaining notes are on the crystal's structure and ground state.", "The gap in r²SCAN is typically 20 to 30% too narrow, by our tests."], "caution": "Some of these results are doubtful; see the notes after them.", "values": {"host_band_gap_eV": 4.92, "stable_charges": [2, 1, 0], "further_charges_may_be_stable": true, "transition_levels": [{"charges": "+2/+1", "above_valence_band_eV": 1.33, "below_conduction_band_eV": 3.59}, {"charges": "+1/0", "above_valence_band_eV": 2.09, "below_conduction_band_eV": 2.83}]}, "structure": {"cell": {"a": 5.521, "b": 8.255, "c": 8.725, "alpha": 92.8, "beta": 95.91, "gamma": 97.33}, "sites": [["Ca", "2i", 0.2079, 0.3392, 0.0381], ["Ca", "2i", 0.258, 0.5442, 0.6525], ["Se", "2i", 0.225, 0.1774, 0.4207], ["Se", "2i", 0.2734, 0.9435, 0.8177], ["Se", "2i", 0.3242, 0.6899, 0.2396], ["O", "2i", 0.0054, 0.0222, 0.3112], ["O", "2i", 0.0484, 0.3147, 0.4782], ["O", "2i", 0.0484, 0.5733, 0.1788], ["O", "2i", 0.1819, 0.7547, 0.8702], ["O", "2i", 0.2486, 0.0731, 0.9628], ["O", "2i", 0.3674, 0.2668, 0.2798], ["O", "2i", 0.4114, 0.6267, 0.4159], ["O", "2i", 0.4903, 0.4178, 0.86]], "relaxed_in": "r²SCAN", "starting_structure": "a calculated one from the Materials Project"}, "ground_state": {"method": "r²SCAN", "program": "our DFT code", "energy_above_hull_meV_per_atom": 0, "magnetic_order": "none"}, "notes_on_the_results": {"notes": ["VASP then ran HSE06 on three of the defect's structures and on the perfect cell, with the atoms held. Those are the states that were stable in r²SCAN or might become so, and the hybrid hasn't tested any other charge. The valence-band top is the perfect cell's highest level, moved by r²SCAN's step from its k-point to the true top, and the gap of 4.9 eV is HSE06's by our DFT code.", "As the Fermi level rises through the gap, the defect's charge goes from +2 to +1, then 0. (+2/+1) lies 1.33 eV above the valence-band top and 3.59 eV below the conduction-band bottom. (+1/0) lies 2.09 eV above the valence-band top and 2.83 eV below the conduction-band bottom. No negative state was found to be stable in the gap.", "Counting from the valence-band top, the study from r²SCAN's energies, in the same gap, has (+2/+1) at 1.32 eV; (+1/0) at 2.07 eV.", "At a charge of +2, its nearest Se (at first 1.65 Å away) moves about 0.3 Å outwards. At a charge of +1, with one unpaired electron and 59% of the atoms' spin on one Se, its nearest Se (at first 1.65 Å away) moves about 0.1 Å inwards. At a charge of 0, its nearest Se (at first 1.65 Å away) moves about 0.05 Å outwards.", "At a charge of +2, HSE06 leaves a force of 1.0 eV/Å, net of any in the perfect cell, on an atom, so that state might gain up to some tenths of an eV by relaxing.", "No run was made at a negative charge, since the search stops where PBEsol shows no level of the defect's own for more electrons, so such a state isn't ruled out.", "HSE06 often makes so wide a gap too narrow, by a few tenths of an eV or, in the widest, by over 2 eV, so levels may lie further from one edge or both than is given, and one just inside the true gap may be missed."]}, "run_times": {"this_property": ["Our DFT code, r²SCAN single point (26 atoms, 24 k-points): 18 s on 4 vCPUs (AMD EPYC).", "Our DFT code, HSE06 single point with band energies (26 atoms, 18 k-points, bands at 2 k-points): 3.3 min on 16 vCPUs (AMD EPYC).", "Our DFT code, r²SCAN single point with band energies (26 atoms, 64 k-points, bands at 4 k-points): 13 s on 16 vCPUs (AMD EPYC).", "Our DFT code, r²SCAN DFPT Γ-point phonons, permittivity and Born charges with their ground state (26 atoms, 24 k-points, further k-points of its own for the field's response): 90 s on 16 vCPUs (AMD EPYC).", "pydefect, finite-size charge corrections, 10 runs: 2 to 3 s each on 4 vCPUs, summing to 24 s.", "Its runs, timed or not, include those on the perfect crystal, and the semilocal search for the defect's structures."]}}